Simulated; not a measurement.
{"formula": "Na6WP4", "space_group": "P6_3mc", "property": "spin–orbit splittings at the band edges", "method": {"name": "r²SCAN with spin–orbit coupling", "program": "dft", "known_error": "In our tests on 11 semiconductors with no atom heavier than tellurium, r²SCAN's split-off energies were typically 5% under the measured ones (in Carrier and Wei, arXiv:cond-mat/0403409), while its gaps are usually too narrow, and its spin splittings have had only one test against measurement (Sakano et al., arXiv:1205.3005)."}, "notes": ["The bands, and so the gap, were made self-consistent with spin–orbit coupling, with no atom moved.", "Coordinates of k are in the reciprocal axes of the conventional cell.", "The remaining notes are on the crystal's structure and ground state.", "The gap in r²SCAN is typically 20 to 30% too narrow, by our tests."], "values": {"r²SCAN_gap_without_the_coupling_eV": 1.52, "r²SCAN_gap_with_the_coupling_eV": 1.44, "valence_top_at": "near k = (0.5, 0, 0.33)", "conduction_bottom_at": "H", "valence_spin_splitting_meV": 0, "conduction_spin_splitting_meV": 0}, "structure": {"cell": {"a": 9.117, "c": 7.142}, "sites": [["Na", "6c", 0.1477, 0.8523, 0], ["Na", "6c", 0.4676, 0.5324, 0.3228], ["W", "2b", "1/3", "2/3", 0.7107], ["P", "2b", "1/3", "2/3", 0.0329], ["P", "6c", 0.1946, 0.8054, 0.6083]], "relaxed_in": "r²SCAN", "starting_structure": "a calculated one from the Materials Project"}, "ground_state": {"method": "r²SCAN", "program": "dft", "energy_above_hull_meV_per_atom": 0, "magnetic_order": "none"}, "notes_on_the_results": {"notes": ["Without the coupling, neither edge is a threefold level that lies clear of the other bands, so no split-off energy is given.", "Spins at the valence edge: the band's two branches lie within 1 meV of each other. The edge lies 0.147 Å⁻¹ from L, where time reversal makes them meet, and 71 meV higher than the band there. That is more than the splitting, so the edge has been moved by something else, and no linear coefficient describes it.", "Spins at the conduction edge: the band's two branches lie within 1 meV of each other. The edge is a valley away from the k-points at which time reversal makes them meet, so it has no linear coefficient."]}, "run_times": {"this_property": ["r²SCAN+SOC single point with band energies (22 atoms, 36 k-points, with a search for the band edges over many further k-points): 89 s on 16 vCPUs (AMD EPYC)."]}}